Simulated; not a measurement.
{"material": "amorphous SiO₂/largely crystalline HfO₂ with an oxide layer of 50% Li and 50% Mg", "family": "dipole layers between amorphous silica and largely crystalline hafnia", "design": {"dopant": "Li", "codopant": "Mg", "share": 50}, "added_cations_1e14_per_cm2": {"Li": 3.63, "Mg": 3.63}, "method": "Learned potentials made this structure. NEP89 quenched the two films, and PET-MAD relaxed them, and then, with every mass set to 25 u, melted the middle of the stack at 5000 K, held it at 3200 K for 4.5 ps, cooled it to 1400 K in 9 ps and then to 100 K, and relaxed it. r²SCAN at 500 eV (PAW, Γ point, dipole correction) then relaxed it for up to 12 steps, towards 0.12 eV/Å. Atoms tagged 0 stayed where the potentials put them, and those tagged 2 moved as one body. The undoped stacks' and crystalline oxides' values were calculated beforehand in the DFT code, with the same PAW files. A threshold shift is the vacuum step of a blank, which is the same stack with a layer of HfO₂, less this stack's.", "check_against_measurements": "This method missed its check: for six elements, differences between mean shifts were 0.32 V off, where 0.25 was allowed and predicting no change gives 0.44. That supports a large change's direction, and not its size. The other quantities are unchecked. No measured shift was compared for Li.", "limits": "There is no silicon channel, gate metal or fixed charge, and the layer was put at the interface by hand. The potentials have no explicit long-range electrostatics. PET-MAD's energies favour large dipoles more than r²SCAN's do, so it probably exaggerates differences between layers. The slab's free faces can set its gap. The melt's height is fixed by an assumed volume for each oxide, which the added thickness mostly repeats.", "note": "This is one small glass. Its step scatters from glass to glass by 0.6 to 1.2 V, depending on the layer, so only the mean of many is a prediction. A state's shares are as the DFT code divides it among the atoms, and another division would give other shares.", "zero_of_the_shifts": "The blank only adds HfO₂ to HfO₂, which should shift nothing, yet its vacuum step lies 0.26 ± 0.05 V from that of the stack with no layer, for an unknown cause. So the zero of these shifts is unsure by about that much, and those from the blank were mostly more negative than the measured ones.", "threshold_shift_of_all_cells_V": {"mean": -0.678, "standard_error": 0.085, "cells": 128, "mean_from_the_stack_with_no_layer": -0.414}, "r2SCAN": {"vacuum_step_hafnia_less_silica_eV": -1.253, "slab_gap_eV": 4.25, "highest_filled_state_shares": {"O": 0.94, "Si": 0.02, "Hf": 0.02, "Mg": 0.01, "Li": 0.01}, "lowest_empty_state_shares": {"O": 0.44, "Si": 0.01, "Hf": 0.5, "Mg": 0.04, "Li": 0.01}, "threshold_shift_V": -0.369, "largest_force_left_eV_per_angstrom": 0.083, "dopants": {"Li": {"effective_coordination_number": 2.8, "oxygen_bond_angstrom": 1.932, "share_of_its_oxygens_on_Si": 0.46, "share_of_its_oxygens_on_Hf": 0.77}, "Mg": {"effective_coordination_number": 3.94, "oxygen_bond_angstrom": 2.014, "share_of_its_oxygens_on_Si": 0.5, "share_of_its_oxygens_on_Hf": 0.75}}, "Si_O_Si_bridges": 38, "oxygens_on_one_Si": 20, "O_O_bonds": 0}, "structure_from_the_learned_potentials": {"cell_angstrom": [10.5, 10.5, 28.0], "elements": "O Si O Si O O O Si Si Si Si O O O O O O O Si O O O O O O O O Si Si O O O Si Si Si Si O O O O O Si O Si Si O O Si O O O Si Si Si O O Si O O O O O O O O O O Si Si O O Si O O O O Hf O Hf O Hf O O O O O O O Hf O O O O Hf O Hf Hf Hf Hf Hf O O O O O O O O Hf Hf O O O O O O O O Hf Hf O O Hf O Hf O O Hf O Hf O Hf O O Hf O Hf O Hf Hf O Hf O O O Mg O Mg Li O Li O Mg Li Li O O Mg", "tags": "11100011011101111000110011011101001011001111000111100000000100000100000112211211111112122112122122112222121111211122211212222222211211212212112211111111111111", "positions_angstrom": [[5.46, 5.144, 16.635], [10.172, 6.193, 15.879], [6.275, 2.862, 9.556], [8.991, 2.382, 6.501], [5.299, 9.043, 7.4], [9.316, 6.219, 5.415], [2.87, 7.84, 14.987], [9.012, 0.545, 11.708], [4.609, 7.704, 7.983], [1.38, 2.421, 9.746], [4.646, 1.139, 13.236], [3.007, 9.45, 11.008], [9.418, 9.768, 7.762], [8.202, 9.703, 12.092], [6.991, 5.45, 9.779], [4.862, 10.11, 13.909], [4.417, 4.987, 9.719], [3.86, 3.095, 8.288], [1.38, 1.75, 6.86], [6.755, 5.609, 5.408], [8.855, 1.602, 13.024], [4.401, 7.693, 9.568], [10.026, 8.776, 5.414], [5.055, 3.831, 6.149], [3.346, 1.908, 13.876], [8.187, 1.258, 10.461], [8.08, 2.36, 7.855], [4.229, 8.232, 11.079], [9.885, 4.097, 10.929], [8.451, 3.952, 11.61], [10.437, 7.407, 7.613], [6.082, 1.8, 13.48], [5.292, 5.45, 6.081], [2.692, 6.386, 6.432], [3.504, 0.45, 10.481], [8.342, 5.941, 9.041], [5.585, 8.952, 11.476], [9.665, 5.433, 9.917], [0.071, 2.704, 6.773], [8.96, 0.892, 5.796], [1.963, 3.961, 9.789], [9.613, 2.197, 14.382], [10.337, 2.774, 10.053], [8.05, 0.066, 16.014], [9.948, 10.167, 6.264], [8.339, 5.241, 7.6], [8.464, 3.611, 5.582], [7.344, 1.683, 9.149], [6.628, 0.743, 16.486], [9.151, 1.242, 15.629], [4.558, 0.982, 11.594], [4.161, 2.634, 6.766], [5.199, 0.071, 7.915], [8.218, 5.172, 5.981], [0.951, 0.298, 6.262], [2.693, 2.35, 6.094], [10.4, 7.28, 5.982], [2.547, 5.174, 7.525], [3.906, 0.121, 8.893], [10.454, 8.492, 9.912], [8.208, 7.57, 8.882], [5.4, 6.366, 7.448], [3.919, 6.022, 5.398], [6.625, 0.3, 8.623], [1.715, 1.569, 8.423], [2.319, 1.568, 10.78], [4.995, 1.237, 6.789], [9.597, 8.398, 8.612], [3.162, 4.442, 8.853], [3.12, 7.67, 7.326], [1.366, 6.71, 5.58], [5.882, 4.333, 10.141], [0.098, 7.535, 16.72], [1.826, 9.77, 22.598], [1.827, 6.272, 22.602], [7.755, 9.535, 14.857], [2.139, 6.674, 13.477], [1.824, 2.769, 22.598], [4.167, 9.108, 15.651], [0.128, 6.287, 18.994], [9.99, 1.077, 18.332], [0.466, 6.099, 14.49], [0.384, 2.833, 18.957], [2.786, 5.714, 18.139], [2.807, 3.339, 17.186], [4.231, 4.522, 20.589], [0.75, 2.38, 14.432], [9.481, 4.527, 20.587], [2.977, 8.02, 22.174], [8.77, 10.038, 17.432], [5.9, 9.883, 18.961], [9.484, 8.019, 20.589], [3.393, 0.366, 16.29], [2.973, 1.02, 22.171], [6.752, 1.022, 20.785], [6.644, 6.228, 15.419], [0.391, 9.77, 21.069], [5.642, 6.271, 21.073], [9.554, 8.043, 18.387], [5.673, 7.998, 18.294], [9.478, 1.026, 20.586], [1.506, 4.522, 20.784], [9.517, 9.774, 22.537], [9.515, 2.774, 22.538], [5.446, 6.173, 19.015], [9.519, 6.271, 22.544], [6.232, 7.28, 13.72], [3.044, 4.9, 13.396], [6.664, 9.12, 13.152], [4.439, 4.572, 18.163], [6.756, 4.523, 20.783], [5.735, 7.982, 16.272], [7.685, 7.596, 18.148], [3.825, 7.094, 12.136], [4.227, 1.021, 20.588], [7.078, 6.271, 22.601], [4.268, 9.772, 22.546], [0.065, 0.366, 11.565], [2.318, 1.973, 15.842], [8.223, 1.022, 22.17], [0.385, 9.73, 18.914], [4.268, 6.269, 22.542], [8.227, 8.021, 22.173], [1.511, 8.021, 20.782], [2.974, 4.519, 22.172], [7.075, 2.773, 22.6], [6.758, 8.02, 20.784], [5.638, 2.773, 21.072], [7.077, 9.77, 22.599], [6.529, 1.23, 18.378], [8.257, 2.145, 18.424], [5.639, 9.77, 21.073], [5.474, 2.834, 18.836], [8.837, 3.611, 14.395], [0.388, 2.772, 21.069], [0.095, 4.834, 16.693], [8.225, 4.522, 22.172], [1.502, 1.021, 20.782], [1.148, 4.628, 18.298], [0.39, 6.272, 21.073], [3.624, 8.639, 17.613], [7.216, 3.368, 13.063], [4.233, 8.027, 20.591], [4.265, 2.771, 22.541], [6.31, 4.751, 14.136], [0.951, 9.239, 11.316], [1.054, 1.008, 17.065], [2.27, 10.092, 17.902], [8.33, 3.972, 19.15], [8.577, 6.205, 15.641], [9.897, 4.928, 13.505], [1.097, 7.531, 12.143], [4.889, 5.533, 12.874], [2.408, 7.214, 17.051], [0.329, 6.818, 10.643], [0.491, 4.329, 12.073], [5.751, 4.187, 11.739], [2.003, 3.308, 12.934]]}, "structure_after_r2SCAN": {"cell_angstrom": [10.5, 10.5, 28.0], "elements": "O Si O Si O O O Si Si Si Si O O O O O O O Si O O O O O O O O Si Si O O O Si Si Si Si O O O O O Si O Si Si O O Si O O O Si Si Si O O Si O O O O O O O O O O Si Si O O Si O O O O Hf O Hf O Hf O O O O O O O Hf O O O O Hf O Hf Hf Hf Hf Hf O O O O O O O O Hf Hf O O O O O O O O Hf Hf O O Hf O Hf O O Hf O Hf O Hf O O Hf O Hf O Hf Hf O Hf O O O Mg O Mg Li O Li O Mg Li Li O O Mg", "tags": "11100011011101111000110011011101001011001111000111100000000100000100000112211211111112122112122122112222121111211122211212222222211211212212112211111111111111", "positions_angstrom": [[5.371, 5.212, 16.621], [10.096, 6.25, 15.864], [6.263, 2.873, 9.543], [8.991, 2.382, 6.501], [5.299, 9.043, 7.4], [9.316, 6.219, 5.415], [2.802, 7.891, 14.966], [8.97, 0.567, 11.722], [4.609, 7.704, 7.983], [1.368, 2.422, 9.746], [4.596, 1.173, 13.238], [2.982, 9.457, 10.998], [9.418, 9.768, 7.762], [8.165, 9.721, 12.095], [6.989, 5.455, 9.776], [4.805, 10.153, 13.913], [4.414, 4.996, 9.71], [3.86, 3.095, 8.288], [1.38, 1.75, 6.86], [6.755, 5.609, 5.408], [8.807, 1.622, 13.038], [4.393, 7.693, 9.565], [10.026, 8.776, 5.414], [5.055, 3.831, 6.149], [3.289, 1.931, 13.871], [8.164, 1.288, 10.47], [8.08, 2.36, 7.855], [4.195, 8.245, 11.07], [9.87, 4.107, 10.932], [8.438, 3.969, 11.621], [10.437, 7.407, 7.613], [6.03, 1.847, 13.482], [5.292, 5.45, 6.081], [2.692, 6.386, 6.432], [3.491, 0.454, 10.476], [8.342, 5.941, 9.041], [5.539, 8.983, 11.476], [9.661, 5.439, 9.917], [0.071, 2.704, 6.773], [8.96, 0.892, 5.796], [1.968, 3.954, 9.789], [9.551, 2.232, 14.393], [10.328, 2.789, 10.054], [7.945, 0.132, 16.026], [9.948, 10.167, 6.264], [8.339, 5.241, 7.6], [8.464, 3.611, 5.582], [7.332, 1.691, 9.145], [6.528, 0.82, 16.485], [9.06, 1.301, 15.648], [4.528, 1.004, 11.597], [4.161, 2.634, 6.766], [5.199, 0.071, 7.915], [8.218, 5.172, 5.981], [0.951, 0.298, 6.262], [2.693, 2.35, 6.094], [10.4, 7.28, 5.982], [2.547, 5.174, 7.525], [3.906, 0.121, 8.893], [10.457, 8.5, 9.908], [8.208, 7.57, 8.882], [5.4, 6.366, 7.448], [3.919, 6.022, 5.398], [6.625, 0.3, 8.623], [1.715, 1.569, 8.423], [2.29, 1.549, 10.77], [4.995, 1.237, 6.789], [9.597, 8.398, 8.612], [3.162, 4.442, 8.853], [3.12, 7.67, 7.326], [1.366, 6.71, 5.58], [5.877, 4.343, 10.134], [0.008, 7.595, 16.706], [1.692, 9.841, 22.588], [1.693, 6.343, 22.593], [7.662, 9.595, 14.868], [2.092, 6.702, 13.477], [1.69, 2.84, 22.589], [4.087, 9.152, 15.65], [0.023, 6.355, 18.984], [9.885, 1.148, 18.319], [0.409, 6.137, 14.487], [0.277, 2.896, 18.947], [2.684, 5.779, 18.128], [2.731, 3.386, 17.191], [4.097, 4.593, 20.579], [0.685, 2.406, 14.446], [9.347, 4.598, 20.578], [2.843, 8.092, 22.164], [8.66, 10.095, 17.437], [5.789, 9.947, 18.952], [9.35, 8.091, 20.58], [3.308, 0.413, 16.286], [2.84, 1.091, 22.162], [6.618, 1.094, 20.776], [6.574, 6.29, 15.416], [0.257, 9.841, 21.059], [5.508, 6.342, 21.064], [9.461, 8.106, 18.372], [5.588, 8.057, 18.294], [9.344, 1.097, 20.576], [1.372, 4.593, 20.774], [9.383, 9.845, 22.527], [9.381, 2.845, 22.529], [5.338, 6.237, 19.008], [9.385, 6.343, 22.535], [6.141, 7.34, 13.728], [3.007, 4.925, 13.421], [6.609, 9.164, 13.152], [4.339, 4.64, 18.138], [6.622, 4.594, 20.773], [5.65, 8.038, 16.279], [7.599, 7.647, 18.14], [3.776, 7.104, 12.116], [4.093, 1.092, 20.579], [6.944, 6.342, 22.592], [4.134, 9.844, 22.537], [0.025, 0.392, 11.582], [2.247, 2.018, 15.854], [8.089, 1.093, 22.161], [0.278, 9.798, 18.904], [4.134, 6.34, 22.532], [8.093, 8.092, 22.163], [1.377, 8.092, 20.773], [2.84, 4.59, 22.163], [6.941, 2.845, 22.59], [6.624, 8.091, 20.775], [5.504, 2.844, 21.063], [6.943, 9.841, 22.59], [6.407, 1.3, 18.379], [8.139, 2.195, 18.425], [5.505, 9.842, 21.064], [5.367, 2.912, 18.825], [8.794, 3.654, 14.398], [0.254, 2.843, 21.06], [0.004, 4.9, 16.697], [8.091, 4.593, 22.162], [1.368, 1.092, 20.772], [1.049, 4.698, 18.302], [0.256, 6.344, 21.063], [3.522, 8.698, 17.6], [7.176, 3.409, 13.072], [4.099, 8.098, 20.582], [4.131, 2.842, 22.531], [6.287, 4.805, 14.132], [0.922, 9.268, 11.321], [0.963, 1.079, 17.063], [2.166, 10.151, 17.888], [8.2, 4.034, 19.134], [8.504, 6.265, 15.606], [9.846, 4.964, 13.485], [1.048, 7.561, 12.152], [4.842, 5.55, 12.871], [2.309, 7.278, 17.04], [0.319, 6.83, 10.654], [0.475, 4.358, 12.076], [5.732, 4.207, 11.733], [1.96, 3.342, 12.971]]}, "run_times": ["melt and quench of 2 cells with the learned potential PET-MAD, 64 runs (158 atoms): 2,810 to 4,881 s each on 4 vCPUs (AMD EPYC, Intel Xeon).", "r²SCAN relaxation, 128 runs (158 atoms): 86 to 916 s each on 16 vCPUs (AMD EPYC, Intel Xeon).", "HSE06 single point, 4 runs (158 atoms): 367 to 1,049 s each on 16 vCPUs (AMD EPYC, Intel Xeon)."]}